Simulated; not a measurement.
{"fragment": "AlH3", "formula": "AlH3", "face": "Al₃Sc(111)", "about": "Part of a network of reactions for the thermal atomic layer deposition of Al3Sc on itself. The slab was cut from the crystal at rev-vdW-DF2's lattice (a = 4.094 Å), and is 7.3 Å thick, with its lowest 50% of atoms held and Al and Sc outermost. In rev-vdW-DF2 it had the lowest surface energy of 9 endings of 5 low-index faces that aren't polar, each in its smallest cell, at chemical potentials midway between those of the film's equilibria with its two neighbouring solids. In rev-vdW-DF2's tests of this slab with Cl, CO and an adatom, a finer k-mesh than the energies' moved an energy of adsorption by up to 0.03 eV (2.3%), a wider cell (where the site was the same) by 0.04 eV (2.8%), and more held layers by 0.11 eV (7.6%), where the percentages are of those energies' mean size.", "method": "Plane-wave PAW DFT. rev-vdW-DF2 made the structures and vibrations, from starts that learned potentials proposed, and r²SCAN+rVV10, optB88-vdW and RPBE are single points on those structures. optB88-vdW is close kin to rev-vdW-DF2, so their agreement shows little, and RPBE has no dispersion, so it binds large fragments too weakly. A star marks what is adsorbed. Each fragment is alone in its cell on a clean face, where a film that grows is crowded and rough. Energies are electronic, with no zero-point energy unless they say so. The slab is Al48Sc16, with its lowest 32 atoms held, in a cell of 1.16 nm² by 25 Å, with a dipole correction. Its k-mesh is 2×2 shifted for structures and 3×3 shifted for energies, which are extrapolated from a Gaussian smearing of 0.2 eV. Each energy had a search for lower electronic states. rev-vdW-DF2's also tested for a magnet, and the other methods have spin only where it found one. Free molecules and solids were relaxed in rev-vdW-DF2 too, in cells and meshes of their own, and each method has one cutoff for them and the slab. Atoms count as bonded within 1.22 times the sum of their covalent radii plus 0.1 Å, and hollows of different stacking aren't told apart. Wavenumbers are with the slab held still, so by the reduced mass the stretch of a bond to one of its atoms is too low, by up to about half where that atom is much the lighter.", "search": "The learned potential PET-MAD relaxed 32 starts, which were made by docking it at random sites. It then tried 16 changes to the lowest. Another learned potential relaxed 96 more starts. DFT relaxed 5 of the proposed structures.", "known_errors": ["Against 9 binding energies of H, O and small molecules on Ru, Rh and Ir, derived from measurements, the mean absolute error was 0.33 eV (29% of the mean size) in rev-vdW-DF2, 0.49 (43%) in r²SCAN+rVV10, 0.33 (29%) in optB88-vdW and 0.29 (25%) in RPBE. In rev-vdW-DF2, all of them were too strong. RPBE's error is mostly that of NH₃ and two alkanes, which it binds too weakly or not at all. In rev-vdW-DF2, 7 differences between them of over 0.2 eV (0.61 on average) were 25% off, and 100% had the right sign. So rev-vdW-DF2 missed our pass mark (0.2 eV and 25%, with differences under 50% off and 85% right in sign). Trends between faces are barely tested. No measured case had a halogen, a precursor or a large ligand, or was on Mo or a compound.", "In all 26 whole reactions that were checked against tabulated enthalpies (of metal halides, carbonyls and RuO₄), all four methods put the way from the gaseous precursor to the film too far uphill, by a mean 1.6 to 1.9 eV a molecule (47% to 57% of the mean size). Their spread doesn't show this error, and how it's shared among the steps is unknown.", "A random 75 early fragments were searched again, about three times as hard and from another seed. In rev-vdW-DF2 that found a state over 0.1 eV lower (3% of a mean formation energy) in 6 of them, by at most 0.8 eV. The larger ones among them had had about 50 to 65 starts on PET-MAD, where later ones have 112."], "first_starts_that_became_something_else_on_PET-MAD": {"AlH* + 2 H*": 5, "AlH2* + H*": 5, "Al* + 3 H*": 1}, "adsorption_energy_eV": {"reaction": "AlH3(g) → AlH3*", "rev-vdW-DF2": -1.92, "r²SCAN+rVV10": -2.12, "optB88-vdW": -1.85, "RPBE": -1.43, "range": "0.69 eV, 38% of their mean size (0.27 eV without RPBE)", "signs": "agree"}, "formation_energy_eV": {"reaction": "Al(solid) + 1.5 H2(g) → AlH3*", "rev-vdW-DF2": -0.54, "r²SCAN+rVV10": -0.57, "optB88-vdW": -0.65, "RPBE": -0.13, "range": "0.52 eV, 110% of their mean size (0.11 eV without RPBE)", "signs": "agree"}, "desorption": {"about": "Whole, by detailed balance with an ideal gas, assuming that every collision sticks with no barrier, on 15 sites a nm². It may react sooner. The adsorbate's atoms vibrate harmonically on a rigid slab, with imaginary modes and those under 50 cm⁻¹ raised to that, which understates the entropy of what is loosely bound.", "°C": [200, 300, 400], "rev-vdW-DF2_zero_point_change_on_adsorbing_eV": 0.05, "free_energy_of_adsorption_at_10_Pa_eV": {"rev-vdW-DF2": [-0.76, -0.52, -0.29], "r²SCAN+rVV10": [-0.96, -0.72, -0.49], "optB88-vdW": [-0.69, -0.45, -0.22], "RPBE": [-0.26, -0.02, 0.21]}, "log10_rate_constant_per_s": {"rev-vdW-DF2": [-3.9, -0.5, 1.9], "r²SCAN+rVV10": [-6.0, -2.2, 0.4], "optB88-vdW": [-3.2, 0.1, 2.4], "RPBE": [1.4, 3.9, 5.7], "range": [7.4, 6.1, 5.3], "range_without_RPBE": [2.8, 2.3, 2.0]}}, "in_rev-vdW-DF2": {"bonded": "Al to 2 Al and 1 Sc; H to 1 Sc; H to 1 Al and 1 Sc", "bonds_to_the_slab_Å": {"Al1–Al(s)": [2.66, 2.98], "Al1–Sc(s)": [2.68], "H3–Sc(s)": [2.06], "H4–Al(s)": [1.88], "H4–Sc(s)": [2.08]}, "own_bonds_Å": {"Al1–H2": 1.58, "Al1–H3": 1.69, "Al1–H4": 1.94}, "bader_charge_e": -0.93, "bader_charges_e": {"Al1": 1.35, "H2": -0.69, "H3": -0.72, "H4": -0.87}, "work_function_eV": {"clean": 4.43, "with_it": 4.47}, "d_band_centre_of_the_bonded_atoms_when_clean_eV": 1.95, "largest_move_of_a_slab_atom_Å": 0.16, "wavenumbers_cm-1": "72 151 264 398 421 448 512 945 1031 1085 1458 1897", "poses_and_their_eV_above_it_on_the_structures_mesh": [["Al to 2 Al and 1 Sc; H to 1 Sc; H to 1 Al and 1 Sc", 0.0], ["Al to 2 Al and 1 Sc; H to 1 Al; H to 1 Sc", 0.05], ["Al to 2 Al and 1 Sc; H to 1 Al; H to 1 Sc", 0.09], ["Al to 3 Al; H to 1 Al; H to 1 Al and 1 Sc", 0.58]], "structure_Å": "Al1 0.00 0.00 2.06; H2 -0.43 -0.56 3.48; H3 1.44 0.87 1.92; H4 1.16 -1.17 1.04; Sc(s) 1.48 0.54 -0.11; Al(s) -1.49 0.62 -0.05; Al(s) -0.03 -2.01 -0.13"}, "doubts": ["Some of these results are doubtful; see the notes after them."], "notes_on_the_results": {"doubts": ["In DFT 1 of its 5 starts didn't stay whole, and the lowest of those became AlH2* + H*, so this minimum may be a high and short-lived one, whose energy is no guide to how strongly the face binds it."]}, "run_times": ["a search for a fragment's poses with the learned potential PET-MAD (68 atoms): 111 s on 16 vCPUs (AMD EPYC).", "relaxations with a learned potential, and not DFT (68 atoms): 13 s on one shared H100.", "rev-vdW-DF2 relaxation of a slab, 6 runs (64 to 68 atoms): 17 to 112 s each on 16 vCPUs (AMD EPYC).", "rev-vdW-DF2 single point on a slab, with a search for lower electronic states, 3 runs (64 to 68 atoms): 14 to 180 s each on 16 vCPUs (AMD EPYC).", "r²SCAN+rVV10 single point on a slab, with a search for lower electronic states, 2 runs (64 to 68 atoms): 59 to 90 s each on 16 vCPUs (AMD EPYC).", "optB88-vdW single point on a slab, with a search for lower electronic states, 2 runs (64 to 68 atoms): 23 to 61 s each on 16 vCPUs (AMD EPYC, Intel Xeon).", "RPBE single point on a slab, with a search for lower electronic states, 2 runs (64 to 68 atoms): 12 to 24 s each on 16 vCPUs (AMD EPYC).", "rev-vdW-DF2 force constants of an adsorbate by finite differences in the DFT code (68 atoms): 218 s on 16 vCPUs (AMD EPYC)."]}